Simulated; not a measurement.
{"formula": "Rb4I2BrCl", "space_group": "P2/m", "property": "relaxed structure and formation energy", "method": {"name": "r²SCAN+rVV10", "program": "dft"}, "notes": ["A learned potential took the relaxation's first steps, and DFT finished it. No distortion of lower symmetry was looked for, except any that an order of spins or orbitals brings, so the crystal may be unstable against one.", "The values with spin–orbit coupling rest on a further run, with no atom moved. All the others leave it out.", "The hull is built from a list of measured and predicted phases of these elements, in the same method. Most of those were relaxed by a learned potential and then loosely by DFT, which in a few left the potential's cell as it was.", "A label such as Rb1 counts that element's sites, in the structure's order.", "The formation energy is relative to bcc Rb, solid I₂, solid Br₂ and Cl₂ molecules.", "Our list of phases has no other structure of this formula, so none was compared.", "The gap of a halide in r²SCAN+rVV10 is typically 25 to 35% too narrow, by our tests.", "With spin–orbit coupling a gap in r²SCAN+rVV10 is usually too narrow, so it needn't be nearer the real one than the gap without."], "values": {"formation_energy_eV_per_atom": -1.909, "energy_above_hull_meV_per_atom": 13, "cohesive_energy_eV_per_atom": 3.04, "band_gap_eV": 4.29, "gap_is_direct": true, "least_direct_gap_eV": 4.29, "density_g_per_cm3": 3.45, "volume_Å3_per_atom": 42.8, "magnetic_order": "none", "formation_energy_with_spin_orbit_eV_per_atom": -1.901, "band_gap_with_spin_orbit_eV": 4.0, "least_direct_gap_with_spin_orbit_eV": 4.0, "dimensions_of_bonding": 3, "is_polar": false, "nearest_neighbours_Å": {"Rb–Cl": 3.36, "Rb–Br": 3.42, "Rb–I": 3.59}, "neighbours": {"Rb1": "1 Cl at 3.36 Å, 2 Br at 3.42 Å and 3 I (2 at 3.59 and 1 at 3.64 Å) [RbClBr₂I₃ octahedron, angles 86 to 94°]", "Rb2": "2 Cl at 3.36 Å, 1 Br at 3.42 Å and 3 I (1 at 3.59 and 2 at 3.64 Å) [RbCl₂BrI₃ octahedron, angles 85 to 95°]", "I1": "6 Rb at 3.64 Å", "I2": "6 Rb at 3.59 Å", "Br": "6 Rb at 3.42 Å", "Cl": "6 Rb at 3.36 Å"}, "lowest_mixture_of_other_formulas": [{"formula": "RbI", "space_group": "Fm-3m", "share_of_atoms": 0.5, "formation_energy_eV_per_atom": -1.71, "structure_is_from": "the Materials Project"}, {"formula": "RbBr", "space_group": "Pm-3m", "share_of_atoms": 0.25, "formation_energy_eV_per_atom": -1.985, "structure_is_from": "the Materials Project"}, {"formula": "RbCl", "space_group": "Pm-3m", "share_of_atoms": 0.25, "formation_energy_eV_per_atom": -2.282, "structure_is_from": "the Materials Project"}], "energy_above_that_mixture_meV_per_atom": 13}, "structure": {"cell": {"a": 8.558, "b": 4.94, "c": 8.588, "beta": 109.39}, "sites": [["Rb", "2m", 0.2483, 0, 0.7277], ["Rb", "2n", 0.264, 0.5, 0.2756], ["I", "1a", 0, 0, 0], ["I", "1e", 0.5, 0.5, 0], ["Br", "1f", 0, 0.5, 0.5], ["Cl", "1g", 0.5, 0, 0.5]], "relaxed_in": "r²SCAN+rVV10", "before_relaxation": {"source": "a calculated one from the Alexandria database", "space_group": "P2/m", "cell": {"a": 8.752, "b": 5.044, "c": 8.848, "beta": 109.19}, "sites": [["Rb", "2m", 0.249, 0, 0.7298], ["Rb", "2n", 0.2631, 0.5, 0.2736], ["I", "1a", 0, 0, 0], ["I", "1e", 0.5, 0.5, 0], ["Br", "1f", 0, 0.5, 0.5], ["Cl", "1g", 0.5, 0, 0.5]]}}, "notes_on_the_results": {"notes": ["The RbBr in the mixture lies 3 meV per atom below its usual form, which is in space group Fm-3m (COD 9009737).", "The RbCl in the mixture lies 5 meV per atom below its usual form, which is in space group Fm-3m (COD 9009736).", "No moments survive from a start with parallel spins.", "The band gap is direct, at Γ."], "on_the_method": {"known_error": "On compounds with a large volume per atom in our tests, it missed measured formation enthalpies by 0.06 eV per atom and volumes by 1.7% on average. Its competing phases and elements may have used any of our builds. Put on one zero, their energies agreed within 0.13 meV per atom in nine of ten, but about one magnetic run in fifty ended in another state."}}, "run_times": {"relaxation_and_ground_state": ["The learned potential PET-MAD, first guess at the structure, which DFT may not use (8 atoms): 10 s on 4 vCPUs (Intel Xeon).", "r²SCAN+rVV10 single point, 2 runs (8 atoms): 9 s (16 k-points) and 23 s (32 k-points, spin-polarised) on 4 vCPUs (Intel Xeon).", "r²SCAN+rVV10 relaxation, 2 runs (8 atoms): 10 s (120 k-points, 2 steps) and 14 s (32 k-points, 5 steps) on 16 vCPUs (Intel Xeon).", "r²SCAN+rVV10 single point with band energies (8 atoms, 32 k-points, bands at 68 k-points): 10 s on 16 vCPUs (Intel Xeon).", "r²SCAN+rVV10 single point with band energies (8 atoms, 32 k-points, bands at 5 k-points): 10 s on 4 vCPUs (Intel Xeon).", "r²SCAN+rVV10+SOC single point with band energies, 2 runs (8 atoms, 16 k-points): 5 s (with a search for the band edges over many further k-points) and 9 s (bands at 12 k-points) on 16 vCPUs.", "Together these used 16 vCPU-minutes."]}}